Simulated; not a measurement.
{"formula": "Sr2MnHfO6", "space_group": "I4/m", "property": "band gap and magnetic moments under pressure", "method": {"name": "r²SCAN+U (U = 1.7 eV on Mn), from cells of slightly less and more volume with the shape and atoms relaxed, at 0 K", "program": "dft", "known_error": "In our tests of r²SCAN on nine mostly stiff crystals without moments, the gap's dE/d ln V was on average 1.0 eV from the measured one and its dE/dP 7 meV per GPa, though a soft crystal's error per GPa can be many times that, and those tests say nothing of a magnet's slopes."}, "notes": ["The slopes leave out spin–orbit coupling, which can change them.", "The remaining notes are on the crystal's structure and ground state.", "In our tests on oxides, the gap in r²SCAN with a U missed measured ones by 0.5 eV on average, and was about as often too wide as too narrow.", "r²SCAN+U can choose the wrong magnetic order, or give one to a crystal that really has none."], "caution": "Some of these results are doubtful; see the notes after them.", "values": {"gap_slope_with_pressure_meV_per_GPa": 42.6, "gap_slope_with_log_volume_eV": -7.68, "least_direct_gap_slope_with_log_volume_eV": -7.68, "log_moment_slope_with_log_volume": 0.45, "hydrostatic_bulk_modulus_GPa": 180}, "structure": {"cell": {"a": 5.566, "c": 7.919}, "sites": [["Sr", "4d", 0, 0.5, 0.25], ["Mn", "2a", 0, 0, 0], ["Hf", "2b", 0, 0, 0.5], ["O", "4e", 0, 0, 0.2404], ["O", "8h", 0.2144, 0.266, 0]], "relaxed_in": "r²SCAN+U (U = 1.7 eV on Mn)", "starting_structure": "a calculated one, made by putting other elements into a structure from the Materials Project or the Crystallography Open Database and relaxing it with the learned potential PET-OMat"}, "ground_state": {"method": "r²SCAN+U", "program": "dft", "energy_above_hull_meV_per_atom": 0, "band_gap_eV": 2.31, "band_gap_with_spin_orbit_eV": 2.3, "magnetic_order": "antiferromagnetic"}, "notes_on_the_results": {"notes": ["With 2% less and more volume (steps of 0.02 in ln V), and the shape and atoms relaxed, in the same magnetic order, the pressure changes by +3.77 and −3.45 GPa, which is a bulk modulus of 180 GPa. Each 1% of volume changes a by 0.35% and c by 0.30%.", "The r²SCAN+U gap changes by +154 meV when squeezed and by −153 meV when stretched, so dE/d ln V is −7.68 eV and dE/dP is 42.6 meV per GPa.", "The gap stays direct, so the least direct gap has nearly the same slope.", "The integral of the spin density's size, which is 0.34 μB per atom, changes by −0.86% when squeezed and by +0.95% when stretched, so d ln m/d ln V is 0.45.", "Its elastic constants didn't settle whether the structure is mechanically stable, and these results are for it with its symmetry kept.", "The remaining notes are on the crystal's structure and ground state.", "In rougher runs, whose k-points may differ, another magnetic order has nearly the lowest one's energy, and a gap in r²SCAN+U that is about 0.4 eV wider."]}, "run_times": {"this_property": ["r²SCAN+U relaxation in a fixed cell, 5 runs (20 atoms, 150 k-points, spin-polarised): from 17 s (2 steps) to 26 s (3 steps) on 16 vCPUs (AMD EPYC), summing to 1.7 min.", "r²SCAN+U single point with band energies, 3 runs (20 atoms, 150 k-points, bands at 29 k-points, spin-polarised): 14 to 25 s each on 16 vCPUs (AMD EPYC), summing to 61 s.", "Together these used 43 vCPU-minutes."]}}